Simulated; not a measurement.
{"formula": "KNpH2Br8", "space_group": "P-1", "property": "magnetic ground state among collinear orders", "method": {"name": "r²SCAN+rVV10", "program": "dft", "known_error": "On compounds of Ce, Yb and the actinides in our tests, it told rightly whether a magnet has a net moment or is an antiferromagnet in 29 of 41, and gave moments to 30 of 43 that have no magnetic order."}, "notes": ["The moments are spins alone, and a site's is that within a sphere whose radius is about 0.4 of its atom's shortest bond.", "A label such as Br1 counts that element's sites, in the structure's order.", "The values with spin–orbit coupling rest on a further run, with no atom moved and the spins started along c. All the others leave it out. A small change in an actinide's spin doesn't show that the coupling matters little.", "A partly filled 5f shell has several states in r²SCAN, and a calculation can end in one that is up to 0.1 eV per atom above the lowest, with another gap and another ranking of the magnetic orders.", "The moments on neptunium are the spins alone, without the orbital moment, which opposes the spin and is usually as large or larger. The real moments on neptunium, and their order, may be quite different, or they may vanish.", "r²SCAN puts the filled 5f levels of neptunium too high and the empty ones too low, so the real gap may be much wider than r²SCAN's, as it was by 1.5 to 2 eV in our tests of three dioxides.", "With spin–orbit coupling a gap in r²SCAN+rVV10 is usually too narrow, so it needn't be nearer the real one than the gap without."], "caution": "Some of these results are doubtful; see the notes after them.", "values": {"magnetic_order": "ferrimagnetic", "kind_of_order_is_decided_in_this_method": true, "net_moment_μB_per_formula_unit": 0.0, "site_moments_μB": {"Np": [2.37, -2.37], "Br1": [0.07, -0.07], "Br2": [0.08, -0.08], "Br3": [0.06, -0.06]}, "with_spin_orbit": {"sizes_of_spin_moments_μB": {"Np": 2.18}}, "without_it_on_the_same_k_points": {"sizes_of_spin_moments_μB": {"Np": 2.37}}, "list_of_orders": [{"order": "spins opposed in all of the Np–Np pairs at 6.68 Å, none at 7.02 Å and all at 9.04 Å", "energy_meV_per_magnetic_atom": -3.5}, {"order": "the ground state's order (spins opposed in none of the Np–Np pairs at 6.68 Å, all at 7.02 Å and none at 9.04 Å)", "energy_meV_per_magnetic_atom": -3.5}, {"order": "spins opposed in none of the Np–Np pairs at 6.68 Å, none at 7.02 Å and all at 9.04 Å", "energy_meV_per_magnetic_atom": -0.9}, {"order": "spins opposed in none of the Np–Np pairs at 6.68 Å, all at 7.02 Å and all at 9.04 Å", "energy_meV_per_magnetic_atom": -0.8}, {"order": "parallel spins", "energy_meV_per_magnetic_atom": 0}]}, "structure": {"cell": {"a": 6.666, "b": 7.026, "c": 9.163, "alpha": 113.66, "beta": 94.06, "gamma": 102.55}, "sites": [["K", "1a", 0, 0, 0], ["Np", "1b", 0, 0, 0.5], ["H", "2i", 0.4594, 0.536, 0.8018], ["Br", "2i", 0.0624, 0.7158, 0.2166], ["Br", "2i", 0.1442, 0.787, 0.651], ["Br", "2i", 0.3849, 0.2535, 0.5463], ["Br", "2i", 0.5077, 0.7322, 0.9509]], "relaxed_in": "r²SCAN+rVV10", "starting_structure": "a calculated one from the Alexandria database"}, "ground_state": {"method": "r²SCAN+rVV10", "program": "dft", "energy_above_hull_meV_per_atom": 41}, "notes_on_the_results": {"notes": ["By their coarse meshes of k-points, the list's energies can be several meV off.", "Its opposed Np moments are equal, as in an antiferromagnet, and it counts as ferrimagnetic only because the cell that was calculated lacks the symmetry that relates their sites in the structure that is given. Spins are parallel out to 6.67 Å, and opposed in all of the Np–Np pairs at 7.03 Å and in all at 8.57 Å.", "This is the lowest state found from 13 collinear starts. The list's distances and energies, per Np, are from rougher runs with fewer k-points, on the structure relaxed from parallel spins. With the two compared states relaxed and with the full k-points, this state lies 5.8 meV per Np below parallel spins. The list leaves out further states, from −0.8 up.", "In its magnetic order, a distortion shifts atoms by up to 0.02 Å, which is averaged out in the structure that is given."]}}